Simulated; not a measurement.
{"material": "Pm-3m VRh₃(100) on P-6m2 TaN(10-11)", "family": "joints between two conductors", "design": {"substrate": "TaN P-6m2", "film": "VRh3", "fit": 1}, "method": "One abrupt interface between two stoichiometric slabs in vacuum, at 0 K, with the film strained to the substrate. Indices are on the axes of each space group's standard setting. Each crystal was relaxed beforehand in r²SCAN+rVV10 in VASP. The learned potential PET-MAD ranked its faces and endings, and with D3 chose the arrangement, and but for magnetic metals and some other magnets set the film's thinning and inner displacements and each slab's far face, which DFT holds as they are. r²SCAN+rVV10 in our DFT code (PAW, 480 eV, dipole correction) relaxed up to 6 Å on each side of the interface, and the same atoms of each slab alone, for up to three pairs of endings. The values are those of the pair with the highest work of separation less the cost of its two cuts, which is the potential's less what the bare slabs gain in DFT.", "check_against_measurements": {"summary": "The works were compared with published values for 30 pairs. The 6 pairs of solid elements, whose values rest on estimated surface energies, were 0.27 J/m² off (root mean square), but the 24 of a metal on a carbide, nitride or boride, mostly measured as liquid drops and then raised by 28% (the median by which the solid metals' calculated surface energies exceed their liquids' measured surface tensions), were 1.3 J/m² too high on average, and their differences hardly beat predicting none (1.15 against 1.26 J/m²). The work functions of 41 faces, nearly all of elements, were 0.31 eV off, and 0.11 eV too low on average. Works between other compounds, and the distance, are unchecked. About a fifth of the library was added after this comparison: most of its magnets, ordered alloys and semimetals, every crystal of over 24 atoms, and those with Pr, Nd or a noble gas.", "properties": {"work of separation": {"bar": "missed, with an error in a change of 1.18 J/m², against a bar of 0.45 and 1.44 for predicting no change", "least_change_taken_as_resolved": "1.45 J/m²"}, "contact potential": {"bar": "missed, with an error in a change of 0.41 eV, against a bar of 0.30 and 0.82 for predicting no change", "least_change_taken_as_resolved": "0.45 eV"}}}, "warnings": ["Nothing tests how far the two crystals would react in time, or whether this interface could be grown. Other faces, endings or oxygen contents can give very different values."], "substrate": {"formula": "TaN", "space_group": "P-6m2", "lattice_lengths_A": [2.931, 2.931, 2.881], "face": "(10-11)", "cells_in_the_ending": 1, "outer_planes_before_relaxing": "Ta, N at 0.3 Å, Ta at 1.9 Å, N at 2.2 Å", "on_the_relaxed_bare_face": "each element's outermost atom lies at a depth of 0.0 Å for Ta and 0.3 Å for N", "bare_work_function_eV": 4.28}, "film": {"formula": "VRh3", "space_group": "Pm-3m", "lattice_lengths_A": [3.769, 3.769, 3.769], "face": "(100)", "cells_in_the_ending": 1, "outer_planes_before_relaxing": "VRh, Rh₂ at 1.9 Å", "on_the_relaxed_bare_face": "each element's outermost atom lies at a depth of 0.0 Å for Rh and 0.2 Å for V", "note": "The lattice lengths are the unstrained crystal's, and the bare levels the strained film's.", "bare_work_function_eV": 5.02}, "fit": "4 cells of VRh₃(100) on 5 of TaN(10-11), with [001] along [10-1-2], in 56.3 Å² and 134 atoms; the film is strained by +1.9% and −2.8% in the plane and +0.7% along its normal", "values": {"work_of_separation_J_per_m2": 5.09, "shortest_distance_across_A": 2.37, "contact_potential_eV": 0.74}, "standard_errors": {}, "definitions": {"work_of_separation_J_per_m2": "The energy to part the interface into two relaxed slabs, with the film still strained.", "shortest_distance_across_A": "The shortest distance between an atom of the substrate and one of the film.", "contact_potential_eV": "The film's work function less the substrate's, on the bare faces that join."}, "search": ["the learned potential PET-MAD, with D3's dispersion, relaxed 32 placings of 2 pairs of endings, and has a work of separation of 5.13 J/m² for this one", "TaN ends, before relaxing and in one cell of its face, in Ta, N at 0.3 Å, Ta at 1.9 Å, N at 2.2 Å", "VRh₃ ends, before relaxing and in one cell of its face, in VRh, Rh₂ at 1.9 Å"], "other_endings": ["in the same DFT with VRh₃ ending in Rh₂, VRh at 1.9 Å, which ranks 0.22 J/m² behind: contact potential +0.39 eV and work of separation 4.87 J/m², with a bare work function of 4.68 eV for VRh₃ and Rh–Ta nearest across (its joined cell's furthest atom, of Rh, moved 0.26 Å)"], "bonding": "shortest distance across 2.37 Å (V–N, the film's atom first); contacts within 1.17 times their covalent radii and 0.7 Å of both atoms' shortest: V–N 3.6 per nm² at 2.37–2.50 Å, Rh–Ta 10.7 per nm² at 2.37–2.93 Å, V–Ta 10.7 per nm² at 2.93–3.09 Å", "structure": {"cell_A": [[0.0, 7.678, 0.0], [-7.326, 3.839, 0.0], [0.0, 0.0, 40.32]], "symbols": "N Ta N Ta N Ta N Ta N Ta N Ta N Ta N Ta N Ta N Ta N Ta N Ta N Ta N Ta N Ta N Ta N Ta N Ta N Ta N Ta N Ta N Ta N Ta N Ta N Ta N Ta N Ta N Ta N Ta N Ta N Ta N Ta N Ta N Ta N Ta Rh Rh V Rh Rh Rh V Rh Rh Rh V Rh Rh Rh V Rh Rh Rh V Rh Rh Rh V Rh Rh Rh V Rh Rh Rh V Rh Rh Rh V Rh Rh Rh V Rh Rh Rh V Rh Rh Rh V Rh Rh Rh V Rh Rh Rh V Rh Rh Rh V Rh Rh Rh V Rh", "substrate_atoms": 70, "positions_from_the_learned_potential_A": [[-2.93, 2.99, 6.67], [-4.39, 9.17, 6.92], [-2.93, 8.59, 8.5], [-2.93, 3.11, 8.8], [-4.4, 2.59, 10.42], [-2.93, 8.64, 10.7], [-4.4, 8.12, 12.29], [-4.4, 2.65, 12.6], [-2.93, 2.14, 14.2], [-4.4, 8.19, 14.51], [-4.39, 3.83, 16.09], [-2.94, 2.2, 16.49], [-4.46, 9.42, 18.06], [-5.83, 7.71, 18.33], [-1.47, 6.83, 6.67], [-2.93, 5.33, 6.92], [-1.46, 4.75, 8.5], [-1.46, 6.95, 8.8], [-2.93, 6.43, 10.42], [-1.46, 4.8, 10.7], [-2.93, 4.29, 12.29], [-2.93, 6.48, 12.6], [-1.47, 5.98, 14.16], [-2.93, 4.33, 14.5], [-2.93, 7.7, 16.06], [-1.47, 6.02, 16.37], [-2.92, 5.55, 17.83], [-4.43, 3.91, 18.36], [-0.0, 2.99, 6.67], [-1.46, 1.49, 6.92], [-7.33, 4.75, 8.5], [-7.32, 6.95, 8.8], [-1.47, 2.59, 10.42], [-7.33, 4.8, 10.7], [-1.47, 8.12, 12.29], [-1.47, 2.65, 12.6], [-0.0, 2.14, 14.19], [-1.47, 8.19, 14.51], [-1.47, 3.82, 16.1], [-7.32, 6.04, 16.46], [-1.45, 1.72, 18.08], [-2.91, 7.64, 18.32], [-5.86, 10.67, 6.67], [-7.32, 9.17, 6.92], [-5.86, 8.59, 8.5], [-5.86, 3.11, 8.8], [-7.33, 10.27, 10.42], [-5.86, 8.64, 10.7], [-0.0, 4.29, 12.29], [-7.33, 10.32, 12.6], [-5.86, 9.82, 14.18], [-0.0, 4.33, 14.5], [-7.32, 3.86, 16.06], [-5.87, 9.87, 16.42], [-0.03, 5.56, 17.86], [-1.46, 3.94, 18.36], [-4.4, 6.83, 6.67], [-5.86, 5.33, 6.92], [-4.4, 4.75, 8.5], [-4.39, 6.95, 8.8], [-5.86, 6.43, 10.42], [-4.39, 4.8, 10.7], [-5.86, 4.29, 12.29], [-5.86, 6.48, 12.6], [-4.4, 5.98, 14.17], [-5.86, 4.34, 14.51], [-5.87, 7.68, 16.07], [-4.39, 6.03, 16.39], [-5.81, 5.58, 17.96], [-0.04, 7.67, 18.31], [-1.29, 7.62, 33.65], [-3.12, 5.7, 33.61], [-1.29, 5.7, 31.92], [-3.12, 7.62, 31.84], [-1.29, 7.62, 29.95], [-3.12, 5.7, 29.94], [-1.29, 5.7, 28.09], [-3.12, 7.62, 28.09], [-1.29, 7.62, 26.19], [-3.12, 5.7, 26.19], [-1.28, 5.69, 24.32], [-3.12, 7.63, 24.3], [-1.27, 7.62, 22.39], [-3.13, 5.68, 22.44], [-1.27, 5.81, 20.62], [-3.17, 7.57, 20.68], [-1.29, 3.78, 33.65], [-3.12, 1.86, 33.61], [-1.29, 1.86, 31.92], [-3.12, 3.78, 31.84], [-1.29, 3.78, 29.95], [-3.12, 1.86, 29.94], [-1.29, 1.86, 28.09], [-3.12, 3.78, 28.09], [-1.29, 3.78, 26.19], [-3.12, 1.86, 26.19], [-1.29, 1.87, 24.35], [-3.13, 3.77, 24.34], [-1.3, 3.78, 22.5], [-3.12, 1.87, 22.38], [-1.34, 1.81, 20.4], [-3.05, 3.81, 20.54], [-4.95, 3.78, 33.65], [-6.78, 9.54, 33.61], [-4.95, 9.54, 31.92], [-6.79, 3.78, 31.84], [-4.95, 3.78, 29.95], [-6.79, 9.54, 29.94], [-4.95, 9.54, 28.09], [-6.78, 3.78, 28.09], [-4.95, 3.78, 26.19], [-6.78, 9.54, 26.19], [-4.94, 9.55, 24.34], [-6.79, 3.79, 24.31], [-4.91, 3.78, 22.45], [-6.78, 9.53, 22.41], [-4.83, 9.53, 20.43], [-6.64, 3.74, 20.59], [-4.95, 7.62, 33.65], [-6.78, 5.7, 33.61], [-4.95, 5.7, 31.92], [-6.79, 7.62, 31.84], [-4.95, 7.62, 29.95], [-6.79, 5.7, 29.94], [-4.95, 5.7, 28.09], [-6.78, 7.62, 28.09], [-4.95, 7.62, 26.19], [-6.78, 5.7, 26.19], [-4.96, 5.7, 24.33], [-6.78, 7.61, 24.33], [-5.01, 7.61, 22.41], [-6.81, 5.7, 22.38], [-5.06, 5.76, 20.54], [-6.94, 7.62, 20.54]], "relaxed_positions_A": [[-2.93, 2.99, 6.67], [-4.39, 9.17, 6.92], [-2.93, 8.59, 8.5], [-2.93, 3.11, 8.8], [-4.4, 2.59, 10.42], [-2.93, 8.64, 10.7], [-4.4, 8.12, 12.29], [-4.4, 2.65, 12.6], [-2.93, 2.13, 14.2], [-4.39, 8.17, 14.51], [-4.39, 3.81, 16.09], [-2.93, 2.18, 16.47], [-4.45, 9.38, 18.04], [-5.86, 7.69, 18.34], [-1.47, 6.83, 6.67], [-2.93, 5.33, 6.92], [-1.46, 4.75, 8.5], [-1.46, 6.95, 8.8], [-2.93, 6.43, 10.42], [-1.46, 4.8, 10.7], [-2.93, 4.29, 12.29], [-2.93, 6.48, 12.6], [-1.47, 5.97, 14.18], [-2.93, 4.32, 14.51], [-2.93, 7.67, 16.08], [-1.47, 6.0, 16.39], [-2.92, 5.52, 17.85], [-4.4, 3.87, 18.35], [-0.0, 2.99, 6.67], [-1.46, 1.49, 6.92], [-7.33, 4.75, 8.5], [-7.32, 6.95, 8.8], [-1.47, 2.59, 10.42], [-7.33, 4.8, 10.7], [-1.47, 8.12, 12.29], [-1.47, 2.65, 12.6], [-0.0, 2.13, 14.2], [-1.47, 8.18, 14.51], [-1.47, 3.81, 16.1], [-7.32, 6.02, 16.46], [-1.45, 1.7, 18.09], [-2.93, 7.65, 18.33], [-5.86, 10.67, 6.67], [-7.32, 9.17, 6.92], [-5.86, 8.59, 8.5], [-5.86, 3.11, 8.8], [-7.33, 10.27, 10.42], [-5.86, 8.64, 10.7], [0.0, 4.29, 12.29], [-7.33, 10.32, 12.6], [-5.86, 9.81, 14.19], [0.0, 4.32, 14.51], [-7.32, 3.83, 16.08], [-5.87, 9.85, 16.42], [-0.03, 5.52, 17.87], [-1.46, 3.89, 18.37], [-4.4, 6.83, 6.67], [-5.86, 5.33, 6.92], [-4.4, 4.75, 8.5], [-4.39, 6.95, 8.8], [-5.86, 6.43, 10.42], [-4.39, 4.8, 10.7], [-5.86, 4.29, 12.29], [-5.86, 6.48, 12.6], [-4.4, 5.97, 14.18], [-5.86, 4.33, 14.51], [-5.87, 7.66, 16.08], [-4.39, 6.01, 16.41], [-5.8, 5.53, 17.97], [0.0, 7.66, 18.33], [-1.32, 7.61, 33.7], [-3.15, 5.69, 33.66], [-1.31, 5.69, 31.98], [-3.15, 7.61, 31.89], [-1.32, 7.61, 30.01], [-3.15, 5.69, 29.99], [-1.32, 5.69, 28.15], [-3.15, 7.61, 28.15], [-1.32, 7.61, 26.25], [-3.15, 5.69, 26.25], [-1.31, 5.68, 24.36], [-3.15, 7.62, 24.35], [-1.31, 7.6, 22.43], [-3.16, 5.66, 22.45], [-1.29, 5.76, 20.71], [-3.18, 7.57, 20.69], [-1.32, 3.77, 33.7], [-3.15, 1.85, 33.66], [-1.31, 1.85, 31.98], [-3.15, 3.77, 31.89], [-1.32, 3.77, 30.01], [-3.15, 1.85, 29.99], [-1.32, 1.85, 28.15], [-3.15, 3.77, 28.15], [-1.32, 3.77, 26.25], [-3.15, 1.85, 26.25], [-1.32, 1.85, 24.4], [-3.15, 3.76, 24.37], [-1.33, 3.77, 22.5], [-3.13, 1.86, 22.44], [-1.35, 1.82, 20.45], [-3.1, 3.79, 20.58], [-4.98, 3.77, 33.7], [-6.81, 9.53, 33.66], [-4.98, 9.53, 31.98], [-6.81, 3.77, 31.89], [-4.98, 3.77, 30.01], [-6.81, 9.53, 29.99], [-4.98, 9.53, 28.15], [-6.81, 3.77, 28.15], [-4.98, 3.77, 26.25], [-6.81, 9.53, 26.25], [-4.98, 9.53, 24.39], [-6.81, 3.77, 24.36], [-4.95, 3.76, 22.47], [-6.78, 9.51, 22.45], [-4.86, 9.54, 20.5], [-6.74, 3.74, 20.65], [-4.98, 7.61, 33.7], [-6.81, 5.69, 33.66], [-4.98, 5.69, 31.98], [-6.81, 7.61, 31.89], [-4.98, 7.61, 30.01], [-6.81, 5.69, 29.99], [-4.98, 5.69, 28.15], [-6.81, 7.61, 28.15], [-4.98, 7.61, 26.25], [-6.81, 5.69, 26.25], [-4.98, 5.69, 24.37], [-6.81, 7.6, 24.37], [-5.01, 7.59, 22.45], [-6.84, 5.68, 22.44], [-5.09, 5.73, 20.6], [-6.89, 7.61, 20.6]], "largest_force_eV_per_A": 0.047}, "run_times": ["structure search with the learned potential PET-MAD and D3 (134 atoms): 380 s on 16 vCPUs (AMD EPYC).", "r²SCAN+rVV10 relaxation of a slab in our DFT code, 5 runs (64 to 134 atoms): 69 to 736 s each on 16 vCPUs (AMD EPYC, Intel Xeon).", "r²SCAN+rVV10 single point of a slab in our DFT code, 5 runs (64 to 134 atoms): 51 to 383 s each on 16 vCPUs (AMD EPYC)."]}